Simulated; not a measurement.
{"formula": "In3GaSb4", "space_group": "P-43m", "property": "spin–orbit splittings at the band edges", "method": {"name": "r²SCAN with spin–orbit coupling", "program": "dft", "known_error": "In our tests on 11 semiconductors with no atom heavier than tellurium, r²SCAN's split-off energies were typically 5% under the measured ones (in Carrier and Wei, arXiv:cond-mat/0403409), while its gaps are usually too narrow, and its spin splittings have had only one test against measurement (Sakano et al., arXiv:1205.3005)."}, "notes": ["The bands, and so the gap, were made self-consistent with spin–orbit coupling, with no atom moved.", "The remaining notes are on the crystal's structure and ground state.", "With spin–orbit coupling a gap in r²SCAN+rVV10 is usually too narrow, so it needn't be nearer the real one than the gap without."], "caution": "The crystal's structure or ground state is in some doubt; see the notes after the results.", "values": {"r²SCAN_gap_without_the_coupling_eV": 0.12, "r²SCAN_gap_with_the_coupling_eV": 0.0}, "structure": {"cell": {"a": 6.418}, "sites": [["In", "3c", 0, 0.5, 0.5], ["Ga", "1a", 0, 0, 0], ["Sb", "4e", 0.2409, 0.2409, 0.2409]], "relaxed_in": "r²SCAN+rVV10", "starting_structure": "an ordered model of a disordered alloy, made by putting other elements into a structure from the Materials Project or the Crystallography Open Database and relaxing it with the learned potential PET-OMat"}, "ground_state": {"method": "r²SCAN+rVV10", "program": "dft", "energy_above_hull_meV_per_atom": 12, "magnetic_order": "none"}, "notes_on_the_results": {"notes": ["With the coupling any gap is under 0.05 eV in this functional, so there are no band edges to tell of.", "HSE06 with the coupling keeps a gap, of 0.15 eV.", "The remaining notes are on the crystal's structure and ground state.", "Another structure of this formula, one from Alexandria in space group I-42m, lies 7 meV per atom below the crystal.", "In r²SCAN+rVV10, a gap as narrow as this crystal's is often half the real one, or less."]}, "run_times": {"this_property": ["r²SCAN single point, 2 runs (8 atoms): 6 s (32 k-points) and 8 s (128 k-points) on 4 vCPUs (AMD EPYC).", "r²SCAN single point with band energies, 3 runs (8 atoms, 5×5×5 k-mesh): from 5 s (bands at 2 k-points) to 9 s (bands at 36 k-points) on 4 vCPUs (AMD EPYC), summing to 20 s.", "r²SCAN+SOC single point with band energies (8 atoms, 54 k-points, with a search for the band edges over many further k-points): 26 s on 16 vCPUs (AMD EPYC).", "Together these used 9.2 vCPU-minutes."]}}